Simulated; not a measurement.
{"formula": "TbZnSn2", "space_group": "P4/nmm", "property": "Bader charges", "method": {"name": "r²SCAN, with Bader's analysis of the density", "program": "our DFT code", "known_error": "In our tests on ten compounds of lanthanides with 4f in the core, our DFT code's charge on the lanthanide was 0.03 to 0.08 e higher than VASP's, and no other element's differed by more."}, "notes": ["Sites are numbered by element in the order of the structure's list, and are given only where an element's atoms differ by 0.05 e or more.", "A Bader charge is not an oxidation state: in a salt it's usually smaller, and in an alloy it also counts how the atoms share the space.", "Our own script averages the atoms' charges, and gives any maximum of the density on a bond between two like atoms of a non-metal or metalloid to those atoms.", "Electrons between the atoms, as in an electride, count as an atom's unless the density has a maximum there.", "The values leave out spin–orbit coupling.", "The remaining notes are on the crystal's structure and ground state.", "Tb is calculated as trivalent, with its 4f electrons held in the core, so their moment and levels are left out. Its PAW file is pslibrary's, regenerated with an added f projector that was set by agreement with VASP.", "r²SCAN puts grey tin, the reference for Sn, about 0.1 eV per atom too far below white tin, the metal (against the real difference in Mehl et al., arXiv:2010.07168). So a metal's formation energy can be about 0.1 eV too high for each Sn atom, as our fit to measured intermetallics also finds, with a wide scatter. That changes its energy above the hull only where elemental Sn is a competing phase.", "The ground state's values with spin–orbit coupling are our DFT code's without it, plus the changes that VASP finds in r²SCAN, since our DFT code can't add it with our PAW files that hold 4f electrons in the core."], "values": {"mean_charges_e": {"Tb": 1.42, "Zn": -0.18, "Sn": -0.62}, "charges_of_unlike_sites_e": {"Sn1": -0.54, "Sn2": -0.7}, "mean_basin_volumes_Å3": {"Tb": 18.4, "Zn": 17.5, "Sn": 28.5}}, "structure": {"origin_choice": 2, "cell": {"a": 4.333, "c": 9.889}, "sites": [["Tb", "2c", 0.25, 0.25, 0.2493], ["Zn", "2a", 0.75, 0.25, 0], ["Sn", "2b", 0.75, 0.25, 0.5], ["Sn", "2c", 0.25, 0.25, 0.8223]], "relaxed_in": "r²SCAN", "starting_structure": "a calculated one from the Materials Project"}, "ground_state": {"method": "r²SCAN", "program": "our DFT code", "energy_above_hull_meV_per_atom": 27, "magnetic_order_without_4f_moments": "none"}, "run_times": {"this_property": ["Our DFT code, r²SCAN single point with Bader charges (8 atoms, 486 k-points): 20 s on 4 vCPUs (AMD EPYC)."]}}